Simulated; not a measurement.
{"formula": "Ti", "space_group": "P6/mmm", "property": "phonon-limited electrical resistivity", "method": {"name": "An attempt at harmonic phonons and their coupling to the electrons by linear response in r²SCAN, without spin–orbit coupling, and then at the Boltzmann equation, whose result our own script scales to the converged plasma energy", "program": "dft", "known_error": "In our tests it gave 0.8 to 1.4 times the measured resistivities of 15 elements, and over twice that of Cd."}, "caution": "Some of these results are doubtful; see the notes after them.", "values": {"resistivity_300K_microohm_cm": null}, "structure": {"cell": {"a": 4.604, "c": 2.802}, "sites": [["Ti", "1a", 0, 0, 0], ["Ti", "2d", "1/3", "2/3", 0.5]], "relaxed_in": "r²SCAN", "starting_structure": "a calculated one from the Materials Project"}, "ground_state": {"method": "r²SCAN", "program": "dft", "energy_above_hull_meV_per_atom": 0, "magnetic_order": "ferrimagnetic", "kind_of_order_is_decided_in_this_method": false}, "notes_on_the_results": {"notes": ["No value is given. The ground state has moments, which a run in PBEsol didn't keep, and this calculation is of the crystal without them.", "The run's numbers follow all the same. They may be far off.", "The DFT code relaxed the crystal again in r²SCAN, where its volume is 0.8% smaller. Linear response gave its harmonic phonons and their coupling to the electrons, on a mesh that stands for a supercell 14 Å wide. The electrons' smearing of 0.4 eV, with which the phonons were calculated, can hide a weak charge-density wave. For the sums over the Fermi surface, the phonons and their coupling were interpolated onto a much denser mesh.", "By the Boltzmann equation, phonons give a perfect crystal 57.9 μΩ cm at 300 K, as the inverse of its mean conductivity. It is 59.0 in the plane of a and b, and 55.8 along c.", "Carriers, in r²SCAN: a plasma energy of 2.75 eV, 0.67 states per eV per atom at the Fermi level, and a root mean square speed of 0.27 × 10⁶ m/s. The plasma energy is a root mean square over directions. It is 2.71 in the plane of a and b, and 2.82 along c. The density of states is averaged over much less than 0.1 eV, and a mean over that range differs from it.", "Scattering: λ = 0.37, and λ_tr = 0.38 with each collision counted by how much it turns the current. Half of λ_tr comes from phonons under 21.4 meV. The lifetime, by Drude's formula, is 11.2 fs.", "In μΩ cm, the resistivity is 1207 λ_tr over the square of the plasma energy in eV, times 0.94 for how fully 300 K excites the phonons, and times 1.02 for the rest: the current favours the states that scatter least, and the bands change within kT of the Fermi level. With only the temperature and the phonons' excitation changed, as in Ziman's formula, it rises by 0.376% per K at 300 K, and falls to 7.1 μΩ cm at 77 K, where that formula errs high. Half of the resistivity at 77 K comes from phonons under 18.9 meV.", "The mean free path, weighted by the current, is 3.70 nm. A square wire 8 nm wide along c, the best of three directions at right angles, would have 79.1 μΩ cm, if its walls scatter every electron diffusely. Wires in other directions may differ: in our two tests on cubic metals, they gave up to 7% more in NiAl, and about twice as much in ReO₃.", "By Drude's formula, the resistivity is scaled from the plasma energy on the Fermi surface's mesh to the converged one. The mean free path isn't scaled, and its change with the mesh isn't given. With an eighth of the points on the mesh for the Fermi surface, the resistivity comes out 2% lower, and changes by up to 4% along single directions, and the wire's differs by 6%. The full mesh's density of states is within 3% of the converged one. The phonons' own mesh wasn't refined. The phonons were calculated directly at none of the wavevectors that would double the primitive cell, so an instability there could be missed.", "The remaining notes are on the crystal's structure and ground state.", "The magnetic order is undecided, since the lowest states are too close to rank with confidence. DFT often gives a metal weak moments that the real one lacks, so this one's may not be real."]}, "run_times": {"this_property": ["r²SCAN single point (3 atoms, 200 k-points): 4 s on 4 vCPUs (AMD EPYC).", "r²SCAN relaxation (3 atoms, 832 k-points, 5 steps): 7 s on 4 vCPUs (AMD EPYC).", "r²SCAN relaxation (3 atoms, 5,175 k-points, 4 steps): 5 s on 16 vCPUs (AMD EPYC).", "r²SCAN DFPT electron–phonon coupling with its ground state, Boltzmann resistivity and Eliashberg equations (3 atoms, 1,215 k-points, 45-point q-mesh, 23,040-point fine k- and q-mesh): 21 min on 16 vCPUs (AMD EPYC).", "Together these used 5.6 vCPU-hours."]}}